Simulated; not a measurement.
{"formula": "Ba2Cu2TeSeF2", "space_group": "P4mm", "property": "elastic stiffness", "method": {"name": "r²SCAN, from the stresses under small strains with the atoms relaxed, at 0 K", "program": "dft", "known_error": "In our tests of r²SCAN on semiconductors and insulators without moments, the bulk modulus was typically 6% from the measured one (167 crystals), and the shear modulus 4%, mostly too high (57)."}, "notes": ["The values leave out spin–orbit coupling.", "The remaining notes are on the crystal's structure and ground state.", "r²SCAN puts Cu's and Ag's filled d levels too high, so such a compound's gap is typically 0.6 to 1.1 eV too narrow, and can close.", "With spin–orbit coupling a gap in r²SCAN is usually too narrow, so it needn't be nearer the real one than the gap without."], "caution": "Some of these results are doubtful; see the notes after them.", "structure": {"cell": {"a": 4.319, "c": 9.325}, "sites": [["Ba", "1a", 0, 0, 0], ["Ba", "1b", 0.5, 0.5, 0.3269], ["Cu", "2c", 0.5, 0, 0.6851], ["Te", "1a", 0, 0, 0.5212], ["Se", "1b", 0.5, 0.5, 0.8331], ["F", "2c", 0.5, 0, 0.1657]], "relaxed_in": "r²SCAN", "starting_structure": "a calculated one from the Open Quantum Materials Database"}, "values": {"bulk_modulus_GPa": null, "shear_modulus_GPa": null, "young_modulus_GPa": null, "poisson_ratio": null, "elastically_stable": null, "elastic_constants_GPa": null, "density_g_per_cm3": 6.17}, "ground_state": {"method": "r²SCAN", "program": "dft", "energy_above_hull_meV_per_atom": 7, "magnetic_order": "none"}, "notes_on_the_results": {"notes": ["A strain of about 1% moves atoms by up to 0.36 Å, too far for the stresses to be taken as linear in it, so there are no reliable elastic constants. The crystal is very soft along that motion, or unstable. Atoms of the site Cu move furthest, one of them roughly along a, under the strain ε₂ = +1%, ε₅ = −1.5% (x along a and y in the plane of a and b).", "A linear fit to the stresses all the same gives, in GPa, C₁₁ = 109, C₁₂ = 25.6, C₁₃ = 43.1, C₃₃ = 66.6, C₄₄ = −1.1, C₆₆ = 19.0 (atoms relaxed under strains of about 1%, x along a and y in the plane of a and b). By those the crystal would be mechanically unstable, but such a fit can't show that it is. These numbers may be far off, and don't count as results."]}, "run_times": {"this_property": ["r²SCAN relaxation in a fixed cell for the elastic constants (8 atoms, 100 k-points, 8 steps): 23 s on 16 vCPUs (AMD EPYC).", "r²SCAN relaxation in a fixed cell for the elastic constants, 3 runs (8 atoms, 100 k-points): from 29 s (4 steps) to 76 s (8 steps) on 4 vCPUs (AMD EPYC), summing to 2.4 min.", "Together these used 16 vCPU-minutes."]}}